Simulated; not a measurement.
{"formula": "CsK2LaCl6", "space_group": "R3", "property": "electric field gradients and quadrupole couplings", "method": {"name": "r²SCAN+rVV10", "program": "dft", "known_error": "In our tests on 74 crystals, 83 quadrupole couplings of various elements lay typically 10% from the measured ones, and within 25% four times in five, though small ones can be far off."}, "notes": ["The gradients are for atoms at rest. Vzz is the tensor's principal value of largest size. A coupling is the size of eQVzz/h, for the isotope's tabulated quadrupole moment Q (Stone, IAEA, INDC(NDS)-0833, 2021). A site's number counts its element's sites in the structure's order.", "The remaining notes are on the crystal's structure and ground state.", "The gap of a halide in r²SCAN+rVV10 is typically 25 to 35% too narrow, by our tests."], "values": {"sites": {"Cs": {"Vzz_1e21_V_per_m2": 5.07, "asymmetry": 0.0, "isotope": "133Cs", "quadrupole_coupling_size_MHz": 0.42, "highest_NQR_line_MHz": 0.09}, "K1": {"Vzz_1e21_V_per_m2": 0.91, "asymmetry": 0.0, "isotope": "39K", "quadrupole_coupling_size_MHz": 1.32, "highest_NQR_line_MHz": 0.661}, "K2": {"Vzz_1e21_V_per_m2": 0.19, "asymmetry": 0.0, "isotope": "39K", "quadrupole_coupling_size_MHz": 0.277, "highest_NQR_line_MHz": 0.139}, "La": {"Vzz_1e21_V_per_m2": 0.21, "asymmetry": 0.0, "isotope": "139La", "quadrupole_coupling_size_MHz": 1.02, "highest_NQR_line_MHz": 0.219}, "Cl1": {"Vzz_1e21_V_per_m2": 2.24, "asymmetry": 0.74, "Vzz_axis": "towards a neighbouring La", "isotope": "35Cl", "quadrupole_coupling_size_MHz": 4.42, "highest_NQR_line_MHz": 2.4}, "Cl2": {"Vzz_1e21_V_per_m2": 2.21, "asymmetry": 0.46, "Vzz_axis": "towards a neighbouring La", "isotope": "35Cl", "quadrupole_coupling_size_MHz": 4.36, "highest_NQR_line_MHz": 2.25}}}, "structure": {"cell": {"a": 7.858, "c": 20.284}, "sites": [["Cs", "3a", 0, 0, 0], ["K", "3a", 0, 0, 0.2099], ["K", "3a", 0, 0, 0.7277], ["La", "3a", 0, 0, 0.5217], ["Cl", "9b", 0.0358, 0.3447, 0.1205], ["Cl", "9b", 0.0896, 0.712, 0.2789]], "relaxed_in": "r²SCAN+rVV10", "starting_structure": "a calculated one from the Alexandria database"}, "ground_state": {"method": "r²SCAN+rVV10", "program": "dft", "energy_above_hull_meV_per_atom": 72, "magnetic_order": "none"}, "notes_on_the_results": {"notes": ["By Löwdin's projections, Cl1's p orbital along the axis of Vzz holds 1.81 electrons, and the two across it 1.89 each on average; Cl2's p orbital along the axis of Vzz holds 1.80 electrons, and the two across it 1.88 each on average. These counts move charge from anions to cations, so they compare only between sites with like neighbours, and to about 0.03 electron. In our tests an imbalance of under 0.2 electron followed the gradient poorly."]}, "run_times": {"this_property": ["r²SCAN+rVV10 single point with electric field gradients (10 atoms, 5×5×5 k-mesh): 54 s on 4 vCPUs (Intel Xeon).", "r²SCAN+rVV10 single point (10 atoms, 5×5×5 k-mesh): 48 s on 4 vCPUs (Intel Xeon).", "Together these used 6.8 vCPU-minutes."]}}